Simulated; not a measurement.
{"material": "Zr₂Ni on Si(110)", "family": "metallic compounds on silicon and germanium", "design": {"semiconductor": "Si", "face": "(110)", "contact": "Zr2Ni"}, "name": "Zr₂Ni on Si(110)", "semiconductor": "Si", "semiconductor_face": "(110)", "contact": "Zr2Ni", "contact_structure": "relaxed from COD 1539772", "contact_space_group": "I4/mcm", "spin": "none, so any magnetic order is left out", "terminating_element": null, "segregated_element": null, "method": "Periodic cells of alternating semiconductor and contact, each with two interfaces and its own orientation of the contact, which takes the strain. The learned potential PET-MAD chose each cell's endings and arrangement. Our DFT code then relaxed all but the semiconductor's middle in r²SCAN (PAW, 480 eV). A barrier joins r²SCAN's Fermi level to the bulk's HSE06 band edges through the electrostatic potential in that middle, with spin–orbit coupling in the valence edge. It and the interface energy are means of the cell's two interfaces. The interface energy is against the bulk semiconductor and the strained contact, whose strain energy is the learned potential's, at the chemical potentials given, which are in the middle of any range that is left free, and against the pure element for any added atoms. That with no reservoir has each cell at the potentials that favour it least, of those that the two crystals allow. A relaxation has settled once its forces are under 0.12 eV/Å and the next step promises under 0.03 eV, or once they are under 0.35 eV/Å and two steps have gained under 0.03 eV.", "check_against_measurements": {"summary": "This method failed its comparison with measurements on such contacts. Against published barriers of 12 compound contacts on Si and Ge, half of them sputtered nitrides and most with one reading, it was 0.30 eV off (root mean square). The difference between two contacts was 0.36 eV off, which is worse than the 0.26 eV of predicting none, and had the right sign in only 7 of 18 pairs that differ by 0.2 eV or more. Three of the nitrides, including the worst miss, had an amorphous layer at the interface, which the calculation lacks, but it fails without them too. SiGe and interface energies are unchecked. So these values are this method's, and aren't known to be a real contact's.", "properties": {}}, "notes": ["every interface is clean and at 0 K; the search lets the outer 3 to 4 Å of each crystal mix, which for a reactive metal can take up most or all of the contact, as that may be only 11 Å thick", "the search is short and can miss the lowest arrangement, and the barriers have no image lowering or band bending", "the k-mesh is shifted to leave out the zone's centre, so states at a band's very edge aren't sampled; a negative barrier means that the Fermi level lies in the band, and its size is rough", "VASP supplied the band edges' small steps from the k-mesh to the true extrema, and the spin–orbit shift"], "caution": "Some of these results are doubtful; see the notes after them.", "electron_barrier_eV": 0.38, "hole_barrier_eV": 0.74, "hse06_band_gap_eV": 1.12, "interface_energy_J_per_m2": -1.14, "interface_energy_with_no_reservoir_J_per_m2": -1.03, "values_are": "means over the cells", "cells_without_a_result": 0, "barrier_standard_error_eV": 0.1, "barrier_standard_error_is": "from the 0.14 eV by which such a contact's cells usually scatter", "chemical_potentials_against_the_elements_eV": {"Si": 0.0, "Zr": -0.23, "Ni": -0.47}, "cells": [{"contact_face": "(101)", "contact_strains_percent": [3.2, -5.9], "area_angstrom2": 104.6, "formula": "Ni24Si140Zr47", "electron_barrier_eV": 0.4, "hole_barrier_eV": 0.72, "interface_energy_J_per_m2": -1.31, "rough_electron_barriers_at_the_semiconductors_upper_and_lower_faces_from_the_field_in_its_middle_eV": [0.35, 0.46], "depth_of_the_deepest_atom_whose_bonding_differs_from_the_bulks_angstrom": 4.0, "k_mesh": [6, 2, 1], "largest_force_eV_per_angstrom": 0.082, "relaxation_settled": true, "thickest_mixed_layer_angstrom": 5.1, "contact_atoms": 71, "contact_atoms_over_3.6_angstrom_from_the_semiconductors": 17, "structure_from_the_learned_potential": {"lattice_angstrom": [[0.0, 5.44, 0.0], [-19.232, 0.0, 0.0], [5.412, 0.719, 37.87]], "species": ["Ni", "Ni", "Ni", "Zr", "Zr", "Si", "Zr", "Zr", "Zr", "Zr", "Zr", "Zr", "Ni", "Ni", "Si", "Ni", "Si", "Si", "Si", "Si", "Ni", "Si", "Zr", "Si", "Si", "Si", "Zr", "Zr", "Zr", "Zr", "Ni", "Zr", "Zr", "Si", "Si", "Ni", "Si", "Si", "Si", "Zr", "Si", "Si", "Si", "Si", "Si", "Si", "Si", "Si", "Si", "Si", "Si", "Si", "Si", "Si", "Si", "Si", "Si", "Si", "Si", "Si", "Si", "Si", "Si", "Si", "Si", "Si", "Si", "Si", "Si", "Si", "Si", "Si", "Si", "Si", "Si", "Si", "Si", "Si", "Si", "Si", "Si", "Si", "Si", "Si", "Si", "Si", "Si", "Si", "Si", "Si", "Si", "Si", "Si", "Si", "Si", "Si", "Si", "Si", "Si", "Si", "Si", "Si", "Si", "Si", "Si", "Si", "Si", "Si", "Si", "Si", "Si", "Si", "Si", "Si", "Si", "Si", "Si", "Si", "Si", "Si", "Si", "Si", "Si", "Si", "Si", "Si", "Si", "Si", "Si", "Si", "Si", "Si", "Si", "Si", "Si", "Si", "Si", "Si", "Si", "Si", "Si", "Si", "Si", "Si", "Si", "Si", "Si", "Si", "Si", "Si", "Si", "Si", "Zr", "Si", "Si", "Si", "Zr", "Zr", "Si", "Si", "Zr", "Si", "Zr", "Si", "Ni", "Zr", "Zr", "Si", "Si", "Si", "Ni", "Ni", "Si", "Si", "Ni", "Si", "Ni", "Zr", "Zr", "Zr", "Zr", "Zr", "Ni", "Ni", "Zr", "Zr", "Zr", "Zr", "Zr", "Zr", "Zr", "Ni", "Ni", "Ni", "Ni", "Zr", "Zr", "Zr", "Zr", "Zr", "Zr", "Zr", "Zr", "Ni", "Ni", "Ni", "Ni", "Zr", "Zr", "Zr", "Zr"], "cartesian_positions_angstrom": [[-7.355, 4.815, -17.389], [-2.545, 3.524, -17.17], [-12.123, 0.572, -17.234], [-9.62, 0.626, -17.085], [-14.237, 1.986, -16.969], [-16.91, 2.114, -16.956], [0.014, 3.665, -16.734], [-4.809, 5.033, -16.67], [-16.249, 4.827, -16.588], [-1.864, 0.965, -16.453], [-6.869, 2.304, -16.495], [-11.524, 3.354, -16.358], [-9.023, 3.506, -16.024], [-18.464, 0.874, -15.833], [-4.224, 2.315, -15.889], [-13.699, 4.74, -15.854], [-7.461, 5.099, -15.2], [-2.527, 3.84, -14.931], [-11.827, 0.608, -15.02], [-9.72, 1.878, -14.561], [-0.747, 5.15, -14.359], [-13.534, 2.72, -14.382], [-16.255, 2.012, -14.181], [-5.734, 1.063, -14.377], [-17.696, 4.823, -14.158], [-15.158, 4.654, -14.096], [-0.146, 2.407, -13.742], [-5.444, 3.8, -13.638], [-9.762, 4.577, -13.681], [-3.243, 0.972, -13.545], [-2.123, 3.982, -12.675], [-7.77, 1.494, -12.699], [-11.635, 1.625, -12.424], [-14.367, 0.692, -12.361], [-0.882, 0.387, -12.211], [-16.364, -0.587, -12.098], [-17.383, 2.762, -11.735], [-7.613, 4.288, -11.844], [-11.642, 4.34, -11.696], [-14.254, 3.336, -11.804], [-4.786, 2.251, -11.546], [-3.943, 4.495, -11.455], [-2.286, 2.258, -11.317], [-0.266, 3.756, -11.219], [-9.595, 3.153, -11.257], [-17.316, 1.358, -9.776], [-15.402, -0.036, -9.903], [-7.638, 0.035, -9.754], [-9.592, 1.417, -9.666], [-11.566, 0.091, -9.688], [-13.501, 1.455, -9.818], [-19.225, 5.387, -9.522], [-5.695, 1.372, -9.566], [-3.86, 5.396, -9.338], [-1.93, 1.253, -9.29], [-15.382, 4.102, -7.858], [-17.257, 2.671, -7.768], [-7.71, 4.143, -7.758], [-9.614, 2.758, -7.73], [-11.545, 4.127, -7.765], [-13.463, 2.742, -7.818], [-5.823, 2.731, -7.664], [-19.161, 4.042, -7.601], [-1.888, 2.742, -7.52], [-3.866, 3.995, -7.531], [-13.463, 1.396, -5.827], [-9.633, 1.382, -5.792], [-5.804, 1.353, -5.761], [-1.894, 1.312, -5.694], [-17.253, 1.365, -5.794], [-11.556, 0.01, -5.801], [-7.718, 0.007, -5.788], [-3.861, 0.017, -5.715], [0.058, 0.011, -5.732], [-15.356, -0.025, -5.838], [-11.539, 4.08, -3.846], [-7.693, 4.08, -3.846], [-3.846, 4.08, -3.846], [0.0, 4.08, -3.846], [-15.386, 4.08, -3.846], [-9.616, 2.72, -3.846], [-5.77, 2.72, -3.846], [-1.923, 2.72, -3.846], [-17.309, 2.72, -3.846], [-13.462, 2.72, -3.846], [-9.616, 1.36, -1.923], [-5.77, 1.36, -1.923], [-1.923, 1.36, -1.923], [-17.309, 1.36, -1.923], [-13.462, 1.36, -1.923], [-7.693, 0.0, -1.923], [-3.846, 0.0, -1.923], [-19.232, 0.0, -1.923], [-15.386, 0.0, -1.923], [-11.539, 0.0, -1.923], [-7.693, 4.08, 0.0], [-3.846, 4.08, 0.0], [0.0, 4.08, 0.0], [-15.386, 4.08, 0.0], [-11.539, 4.08, 0.0], [-5.77, 2.72, 0.0], [-1.923, 2.72, 0.0], [-17.309, 2.72, 0.0], [-13.462, 2.72, 0.0], [-9.616, 2.72, 0.0], [-5.77, 1.36, 1.923], [-1.923, 1.36, 1.923], [-17.309, 1.36, 1.923], [-13.462, 1.36, 1.923], [-9.616, 1.36, 1.923], [-3.846, 0.0, 1.923], [-19.232, 0.0, 1.923], [-15.386, 0.0, 1.923], [-11.539, 0.0, 1.923], [-7.693, 0.0, 1.923], [-3.846, 4.08, 3.846], [0.0, 4.08, 3.846], [-15.386, 4.08, 3.846], [-11.539, 4.08, 3.846], [-7.693, 4.08, 3.846], [-1.923, 2.72, 3.846], [-17.309, 2.72, 3.846], [-13.462, 2.72, 3.846], [-9.616, 2.72, 3.846], [-5.77, 2.72, 3.846], [-1.929, 1.382, 5.817], [-17.314, 1.346, 5.798], [-13.47, 1.323, 5.752], [-9.606, 1.323, 5.698], [-5.761, 1.319, 5.702], [-0.02, 0.017, 5.77], [-15.384, -0.036, 5.791], [-11.545, -0.005, 5.746], [-7.696, -0.003, 5.77], [-3.826, -0.023, 5.812], [-9.597, 2.716, 7.54], [-5.844, 2.698, 7.536], [-11.5, 4.057, 7.636], [-3.818, 4.088, 7.783], [-1.916, 2.676, 7.813], [-17.334, 2.76, 7.705], [-19.263, 4.103, 7.685], [-13.356, 2.635, 7.701], [-7.727, 4.172, 7.76], [-14.949, -0.201, 9.625], [-15.315, 3.983, 7.696], [-10.217, 1.641, 9.497], [-6.202, 1.342, 9.44], [-3.465, -0.138, 9.846], [-0.039, -0.098, 9.666], [-13.046, 1.232, 9.641], [-1.836, 1.583, 9.956], [-5.801, 4.085, 9.847], [-11.17, 4.91, 9.825], [-17.681, 1.76, 9.783], [-8.167, 2.701, 10.128], [-15.555, 2.647, 11.115], [-8.348, 5.468, 11.01], [-1.12, 3.926, 11.381], [-16.42, 5.377, 11.383], [-10.394, 2.985, 11.795], [-12.99, 2.563, 11.646], [-5.013, 1.449, 11.788], [-3.942, 4.005, 11.946], [-18.043, 3.78, 11.485], [-13.354, 5.23, 11.968], [-19.101, 1.253, 12.056], [-7.689, 2.592, 12.467], [-2.469, 2.105, 12.695], [-10.496, 5.516, 12.576], [-6.071, 4.172, 12.569], [-2.353, 5.289, 12.847], [-7.024, 0.476, 13.61], [-16.993, 2.826, 13.425], [-8.673, 4.278, 13.761], [-11.932, 1.542, 13.817], [-3.784, 3.042, 14.312], [-19.455, 3.996, 14.025], [-14.313, 2.811, 14.11], [-16.247, 5.506, 14.105], [-4.463, 5.607, 14.41], [-9.365, 1.551, 14.494], [-13.665, 0.212, 14.689], [-18.399, 1.43, 14.661], [-11.306, 4.273, 14.895], [-6.393, 2.835, 14.926], [-1.612, 1.358, 15.164], [-2.321, 4.182, 16.418], [-16.771, 2.843, 16.195], [-12.042, 1.67, 16.496], [-7.193, 0.175, 16.368], [-4.91, 4.204, 16.692], [-19.265, 2.825, 16.707], [-14.674, 1.476, 16.686], [-9.807, 5.754, 16.968], [-4.234, 1.473, 17.106], [-18.558, 5.454, 16.854], [-14.025, 4.272, 16.855], [-9.108, 2.992, 17.07], [-1.542, 1.53, 18.475], [-16.142, 5.696, 18.634], [-11.476, 4.3, 18.535], [-6.522, 2.824, 18.479], [-5.804, 5.458, 18.778], [-0.912, 4.231, 18.75], [-15.411, 2.959, 18.776], [-10.652, 1.589, 18.972], [-3.642, 4.049, 19.142], [-18.015, 2.892, 19.219], [-13.296, 1.512, 19.274], [-8.416, 5.403, 19.229]]}, "structure_relaxed_in_r2scan": {"lattice_angstrom": [[0.0, 5.44, 0.0], [-19.232, 0.0, 0.0], [5.263, 0.922, 37.923]], "species": ["Ni", "Ni", "Ni", "Zr", "Zr", "Si", "Zr", "Zr", "Zr", "Zr", "Zr", "Zr", "Ni", "Ni", "Si", "Ni", "Si", "Si", "Si", "Si", "Ni", "Si", "Zr", "Si", "Si", "Si", "Zr", "Zr", "Zr", "Zr", "Ni", "Zr", "Zr", "Si", "Si", "Ni", "Si", "Si", "Si", "Zr", "Si", "Si", "Si", "Si", "Si", "Si", "Si", "Si", "Si", "Si", "Si", "Si", "Si", "Si", "Si", "Si", "Si", "Si", "Si", "Si", "Si", "Si", "Si", "Si", "Si", "Si", "Si", "Si", "Si", "Si", "Si", "Si", "Si", "Si", "Si", "Si", "Si", "Si", "Si", "Si", "Si", "Si", "Si", "Si", "Si", "Si", "Si", "Si", "Si", "Si", "Si", "Si", "Si", "Si", "Si", "Si", "Si", "Si", "Si", "Si", "Si", "Si", "Si", "Si", "Si", "Si", "Si", "Si", "Si", "Si", "Si", "Si", "Si", "Si", "Si", "Si", "Si", "Si", "Si", "Si", "Si", "Si", "Si", "Si", "Si", "Si", "Si", "Si", "Si", "Si", "Si", "Si", "Si", "Si", "Si", "Si", "Si", "Si", "Si", "Si", "Si", "Si", "Si", "Si", "Si", "Si", "Si", "Si", "Si", "Si", "Si", "Si", "Zr", "Si", "Si", "Si", "Zr", "Zr", "Si", "Si", "Zr", "Si", "Zr", "Si", "Ni", "Zr", "Zr", "Si", "Si", "Si", "Ni", "Ni", "Si", "Si", "Ni", "Si", "Ni", "Zr", "Zr", "Zr", "Zr", "Zr", "Ni", "Ni", "Zr", "Zr", "Zr", "Zr", "Zr", "Zr", "Zr", "Ni", "Ni", "Ni", "Ni", "Zr", "Zr", "Zr", "Zr", "Zr", "Zr", "Zr", "Zr", "Ni", "Ni", "Ni", "Ni", "Zr", "Zr", "Zr", "Zr"], "cartesian_positions_angstrom": [[-7.36, 4.626, -17.361], [-2.446, 3.461, -17.137], [-12.168, 0.156, -17.178], [-9.679, 0.423, -17.07], [-14.198, 1.605, -16.815], [-16.836, 2.198, -17.04], [0.106, 3.718, -16.738], [-4.774, 4.993, -16.689], [-16.261, 4.889, -16.714], [-1.814, 0.965, -16.481], [-6.848, 2.162, -16.547], [-11.485, 3.05, -16.461], [-9.008, 3.335, -15.966], [-18.466, 1.01, -15.898], [-4.194, 2.278, -15.893], [-13.753, 4.231, -15.703], [-7.471, 4.979, -15.181], [-2.498, 3.884, -14.938], [-11.934, 0.38, -14.97], [-9.827, 1.732, -14.559], [-0.713, 5.239, -14.359], [-13.341, 2.427, -14.286], [-16.189, 2.417, -14.26], [-5.725, 0.993, -14.42], [-17.7, 4.929, -14.336], [-15.225, 5.133, -14.247], [-0.085, 2.447, -13.713], [-5.385, 3.74, -13.674], [-9.82, 4.43, -13.665], [-3.248, 0.964, -13.553], [-2.095, 3.981, -12.703], [-7.82, 1.367, -12.799], [-11.602, 1.43, -12.354], [-14.492, 0.961, -12.379], [-0.88, 0.405, -12.211], [-16.3, -0.614, -12.159], [-17.352, 2.777, -11.733], [-7.568, 4.209, -11.866], [-11.488, 4.2, -11.522], [-14.07, 3.561, -11.961], [-4.74, 2.235, -11.533], [-3.928, 4.496, -11.495], [-2.261, 2.268, -11.34], [-0.264, 3.77, -11.193], [-9.51, 3.015, -11.278], [-17.321, 1.396, -9.764], [-15.424, -0.018, -9.926], [-7.637, -0.032, -9.771], [-9.581, 1.358, -9.634], [-11.648, 0.165, -9.638], [-13.598, 1.598, -9.868], [-19.214, 5.401, -9.519], [-5.709, 1.353, -9.572], [-3.866, 5.379, -9.364], [-1.93, 1.246, -9.313], [-15.405, 4.133, -7.85], [-17.272, 2.685, -7.757], [-7.695, 4.123, -7.748], [-9.628, 2.775, -7.732], [-11.583, 4.138, -7.754], [-13.497, 2.754, -7.79], [-5.815, 2.716, -7.666], [-19.168, 4.059, -7.599], [-1.878, 2.739, -7.548], [-3.858, 3.981, -7.551], [-13.479, 1.397, -5.821], [-9.639, 1.393, -5.793], [-5.806, 1.349, -5.759], [-1.906, 1.319, -5.708], [-17.268, 1.375, -5.785], [-11.559, 0.02, -5.79], [-7.726, 0.006, -5.787], [-3.865, 0.009, -5.734], [0.046, 0.016, -5.728], [-15.376, -0.016, -5.833], [-11.539, 4.08, -3.846], [-7.693, 4.08, -3.846], [-3.846, 4.08, -3.846], [0.0, 4.08, -3.846], [-15.386, 4.08, -3.846], [-9.616, 2.72, -3.846], [-5.77, 2.72, -3.846], [-1.923, 2.72, -3.846], [-17.309, 2.72, -3.846], [-13.462, 2.72, -3.846], [-9.616, 1.36, -1.923], [-5.77, 1.36, -1.923], [-1.923, 1.36, -1.923], [-17.309, 1.36, -1.923], [-13.462, 1.36, -1.923], [-7.693, 0.0, -1.923], [-3.846, 0.0, -1.923], [-19.232, 0.0, -1.923], [-15.386, 0.0, -1.923], [-11.539, 0.0, -1.923], [-7.693, 4.08, 0.0], [-3.846, 4.08, 0.0], [0.0, 4.08, 0.0], [-15.386, 4.08, 0.0], [-11.539, 4.08, 0.0], [-5.77, 2.72, 0.0], [-1.923, 2.72, 0.0], [-17.309, 2.72, 0.0], [-13.462, 2.72, 0.0], [-9.616, 2.72, 0.0], [-5.77, 1.36, 1.923], [-1.923, 1.36, 1.923], [-17.309, 1.36, 1.923], [-13.462, 1.36, 1.923], [-9.616, 1.36, 1.923], [-3.846, 0.0, 1.923], [-19.232, 0.0, 1.923], [-15.386, 0.0, 1.923], [-11.539, 0.0, 1.923], [-7.693, 0.0, 1.923], [-3.846, 4.08, 3.846], [0.0, 4.08, 3.846], [-15.386, 4.08, 3.846], [-11.539, 4.08, 3.846], [-7.693, 4.08, 3.846], [-1.923, 2.72, 3.846], [-17.309, 2.72, 3.846], [-13.462, 2.72, 3.846], [-9.616, 2.72, 3.846], [-5.77, 2.72, 3.846], [-1.906, 1.383, 5.802], [-17.268, 1.344, 5.786], [-13.45, 1.36, 5.786], [-9.579, 1.329, 5.686], [-5.739, 1.305, 5.706], [0.011, 0.028, 5.755], [-15.339, -0.04, 5.803], [-11.534, 0.037, 5.725], [-7.678, -0.016, 5.792], [-3.795, -0.036, 5.834], [-9.577, 2.783, 7.475], [-5.813, 2.733, 7.531], [-11.499, 4.092, 7.583], [-3.766, 4.081, 7.818], [-1.854, 2.679, 7.791], [-17.273, 2.752, 7.682], [-19.196, 4.122, 7.672], [-13.324, 2.643, 7.766], [-7.718, 4.219, 7.822], [-14.924, -0.273, 9.766], [-15.274, 4.03, 7.762], [-10.072, 1.606, 9.382], [-6.207, 1.373, 9.431], [-3.177, -0.389, 10.322], [0.171, -0.118, 9.699], [-12.474, 1.54, 9.78], [-1.773, 1.44, 9.845], [-5.663, 4.137, 9.797], [-11.134, 4.91, 9.766], [-17.702, 1.844, 9.79], [-7.924, 2.763, 10.455], [-15.65, 2.548, 11.222], [-8.402, 5.481, 10.829], [-1.345, 3.677, 11.301], [-16.621, 5.318, 11.316], [-10.441, 2.936, 11.689], [-13.049, 2.693, 11.859], [-5.156, 1.285, 11.851], [-4.333, 3.837, 12.34], [-18.309, 3.786, 11.338], [-13.332, 5.374, 11.877], [-19.189, 1.246, 12.096], [-7.891, 2.334, 12.719], [-2.624, 2.05, 12.832], [-10.467, 5.5, 12.559], [-6.532, 4.075, 12.346], [-2.532, 5.214, 12.693], [-7.092, 0.288, 13.767], [-17.176, 2.883, 13.408], [-8.81, 4.191, 13.794], [-11.996, 1.613, 13.819], [-3.764, 2.934, 14.594], [-19.709, 3.93, 14.011], [-14.483, 2.843, 14.153], [-16.381, 5.518, 14.094], [-4.526, 5.498, 14.563], [-9.486, 1.437, 14.672], [-13.789, 0.302, 14.66], [-18.527, 1.438, 14.652], [-11.502, 4.288, 14.769], [-6.407, 2.768, 14.922], [-1.664, 1.203, 15.224], [-2.383, 4.032, 16.555], [-16.89, 2.897, 16.176], [-12.201, 1.784, 16.491], [-7.218, 0.094, 16.511], [-5.006, 4.052, 16.809], [-19.347, 2.756, 16.762], [-14.805, 1.586, 16.738], [-9.851, 5.955, 17.157], [-4.334, 1.363, 17.22], [-18.628, 5.435, 16.862], [-14.234, 4.413, 16.798], [-9.354, 3.259, 16.92], [-1.568, 1.504, 18.583], [-16.245, 5.828, 18.712], [-11.697, 4.524, 18.446], [-6.748, 2.669, 18.523], [-5.993, 5.316, 18.853], [-1.028, 4.275, 18.765], [-15.545, 3.122, 18.77], [-10.666, 1.883, 18.99], [-3.81, 3.963, 19.229], [-18.092, 3.011, 19.268], [-13.403, 1.772, 19.306], [-8.603, 5.169, 19.369]]}}, {"contact_face": "(110)", "contact_strains_percent": [5.7, 3.1], "area_angstrom2": 104.6, "formula": "Ni24Si128Zr59", "electron_barrier_eV": 0.36, "hole_barrier_eV": 0.76, "interface_energy_J_per_m2": -0.97, "depth_of_the_deepest_atom_whose_bonding_differs_from_the_bulks_angstrom": 3.9, "k_mesh": [6, 2, 1], "largest_force_eV_per_angstrom": 0.09, "relaxation_settled": true, "thickest_mixed_layer_angstrom": 4.5, "contact_atoms": 83, "contact_atoms_over_3.6_angstrom_from_the_semiconductors": 33, "structure_from_the_learned_potential": {"lattice_angstrom": [[0.0, 5.44, 0.0], [-19.232, 0.0, 0.0], [1.294, 1.794, 38.496]], "species": ["Zr", "Zr", "Zr", "Zr", "Ni", "Ni", "Ni", "Ni", "Ni", "Ni", "Ni", "Ni", "Zr", "Zr", "Zr", "Zr", "Si", "Si", "Si", "Si", "Si", "Zr", "Zr", "Zr", "Zr", "Zr", "Si", "Si", "Si", "Si", "Zr", "Si", "Si", "Zr", "Zr", "Zr", "Si", "Si", "Si", "Si", "Si", "Si", "Si", "Zr", "Si", "Si", "Si", "Si", "Si", "Si", "Si", "Si", "Si", "Si", "Si", "Si", "Si", "Si", "Si", "Si", "Si", "Si", "Si", "Si", "Si", "Si", "Si", "Si", "Si", "Si", "Si", "Si", "Si", "Si", "Si", "Si", "Si", "Si", "Si", "Si", "Si", "Si", "Si", "Si", "Si", "Si", "Si", "Si", "Si", "Si", "Si", "Si", "Si", "Si", "Si", "Si", "Si", "Si", "Si", "Si", "Si", "Si", "Si", "Si", "Si", "Si", "Si", "Si", "Si", "Si", "Si", "Si", "Si", "Si", "Si", "Si", "Si", "Si", "Si", "Si", "Si", "Si", "Si", "Si", "Si", "Si", "Si", "Si", "Si", "Si", "Si", "Si", "Si", "Si", "Si", "Si", "Si", "Si", "Si", "Si", "Si", "Si", "Si", "Si", "Zr", "Zr", "Zr", "Zr", "Zr", "Si", "Si", "Si", "Si", "Si", "Si", "Zr", "Zr", "Zr", "Si", "Ni", "Si", "Si", "Si", "Zr", "Zr", "Zr", "Zr", "Zr", "Ni", "Ni", "Ni", "Ni", "Ni", "Ni", "Ni", "Zr", "Zr", "Zr", "Zr", "Zr", "Zr", "Zr", "Zr", "Zr", "Zr", "Zr", "Zr", "Zr", "Zr", "Zr", "Zr", "Ni", "Ni", "Ni", "Ni", "Ni", "Ni", "Ni", "Ni", "Zr", "Zr", "Zr", "Zr", "Zr", "Zr", "Zr", "Zr", "Zr", "Zr", "Zr", "Zr"], "cartesian_positions_angstrom": [[-1.223, 3.95, -15.858], [-5.6, 1.271, -15.757], [-15.724, 0.982, -15.73], [-10.74, 3.713, -15.342], [-17.938, 2.479, -15.062], [-13.45, 5.027, -14.948], [-15.767, 3.766, -14.911], [-5.582, 4.012, -14.915], [-3.432, 5.306, -14.893], [-1.185, 1.14, -14.805], [-7.918, 2.731, -14.668], [-11.26, 0.741, -14.535], [-13.55, 2.354, -14.281], [-7.711, 5.366, -14.178], [-18.132, 5.251, -14.107], [-3.258, 2.59, -13.647], [-0.358, 2.868, -13.629], [-9.62, 1.836, -13.593], [-6.075, 2.42, -13.405], [-1.882, 4.999, -13.232], [-12.255, 4.591, -13.043], [-14.891, 5.17, -12.664], [-16.977, 2.522, -12.469], [-4.884, 5.447, -12.531], [-9.78, 4.581, -12.063], [-11.708, 1.726, -11.857], [-14.409, 2.444, -11.689], [-7.156, 4.463, -11.664], [-17.231, 5.218, -11.566], [-0.019, 4.012, -11.452], [-0.46, 1.319, -11.523], [-5.161, 2.928, -11.248], [-3.148, 1.39, -11.141], [-8.014, 1.871, -11.404], [-12.838, 4.23, -10.243], [-2.604, 4.084, -10.448], [-13.379, 1.426, -9.646], [-10.253, 3.12, -9.967], [-15.41, 0.104, -9.791], [-17.318, 1.586, -9.732], [-7.971, 5.285, -9.6], [-5.819, 1.194, -9.716], [-2.017, 1.169, -9.17], [-10.546, 0.599, -9.097], [-3.865, 4.158, -7.89], [0.049, 0.03, -9.315], [-9.626, 2.822, -7.612], [-15.382, 4.146, -7.814], [-13.508, 2.719, -7.679], [-17.272, 2.746, -7.695], [-11.618, 4.06, -7.584], [0.017, 4.015, -7.54], [-5.68, 2.621, -7.766], [-7.609, 4.012, -7.667], [-2.004, 2.789, -7.518], [-13.5, 1.37, -5.757], [-9.595, 1.313, -5.785], [-5.743, 1.363, -5.78], [-1.947, 1.323, -5.706], [-17.276, 1.369, -5.779], [-11.577, 0.05, -5.743], [-7.646, -0.012, -5.776], [-3.862, -0.043, -5.836], [0.017, 0.036, -5.72], [-15.385, -0.019, -5.805], [-11.539, 4.08, -3.846], [-7.693, 4.08, -3.846], [-3.846, 4.08, -3.846], [0.0, 4.08, -3.846], [-15.386, 4.08, -3.846], [-9.616, 2.72, -3.846], [-5.77, 2.72, -3.846], [-1.923, 2.72, -3.846], [-17.309, 2.72, -3.846], [-13.462, 2.72, -3.846], [-9.616, 1.36, -1.923], [-5.77, 1.36, -1.923], [-1.923, 1.36, -1.923], [-17.309, 1.36, -1.923], [-13.462, 1.36, -1.923], [-7.693, 0.0, -1.923], [-3.846, 0.0, -1.923], [-19.232, 0.0, -1.923], [-15.386, 0.0, -1.923], [-11.539, 0.0, -1.923], [-7.693, 4.08, 0.0], [-3.846, 4.08, 0.0], [0.0, 4.08, 0.0], [-15.386, 4.08, 0.0], [-11.539, 4.08, 0.0], [-5.77, 2.72, 0.0], [-1.923, 2.72, 0.0], [-17.309, 2.72, 0.0], [-13.462, 2.72, 0.0], [-9.616, 2.72, 0.0], [-5.77, 1.36, 1.923], [-1.923, 1.36, 1.923], [-17.309, 1.36, 1.923], [-13.462, 1.36, 1.923], [-9.616, 1.36, 1.923], [-3.846, 0.0, 1.923], [-19.232, 0.0, 1.923], [-15.386, 0.0, 1.923], [-11.539, 0.0, 1.923], [-7.693, 0.0, 1.923], [-3.846, 4.08, 3.846], [0.0, 4.08, 3.846], [-15.386, 4.08, 3.846], [-11.539, 4.08, 3.846], [-7.693, 4.08, 3.846], [-1.923, 2.72, 3.846], [-17.309, 2.72, 3.846], [-13.462, 2.72, 3.846], [-9.616, 2.72, 3.846], [-5.77, 2.72, 3.846], [-1.972, 1.378, 5.817], [-17.272, 1.308, 5.703], [-13.412, 1.352, 5.752], [-9.678, 1.33, 5.741], [-5.757, 1.352, 5.774], [-0.023, 0.052, 5.72], [-15.322, -0.012, 5.773], [-11.547, -0.071, 5.866], [-7.714, 0.079, 5.675], [-3.862, -0.049, 5.852], [-19.217, 4.051, 7.54], [-9.69, 2.749, 7.592], [-13.304, 2.702, 7.674], [-5.915, 2.7, 7.697], [-7.79, 4.041, 7.428], [-15.317, 4.048, 7.686], [-3.95, 4.066, 7.867], [-1.938, 2.725, 7.781], [-11.493, 4.208, 8.002], [-9.228, 1.769, 9.639], [-17.27, 2.788, 7.476], [0.317, 5.352, 9.434], [-13.169, 1.071, 9.412], [-15.408, 0.195, 9.499], [-8.245, -0.359, 9.444], [-17.216, 6.989, 9.412], [-1.719, 1.03, 9.59], [-6.608, 1.483, 9.631], [-3.958, 0.406, 9.652], [-13.845, 3.806, 10.256], [-2.84, 3.281, 10.491], [-5.881, 4.454, 10.91], [-10.903, -0.153, 10.681], [-19.098, 2.093, 11.352], [-16.141, 2.583, 11.289], [-8.458, 4.217, 11.586], [-5.042, 1.898, 11.439], [-10.383, 2.569, 11.588], [-0.567, 4.732, 11.498], [-12.718, 1.828, 11.602], [-16.376, 5.225, 12.256], [-7.867, 1.502, 12.243], [-2.881, 0.432, 12.418], [-13.604, -0.212, 12.646], [-11.971, 3.692, 12.751], [-5.632, 0.369, 13.222], [-1.789, 3.167, 13.146], [-17.331, 2.399, 13.311], [-14.518, 2.517, 13.566], [-4.548, 3.162, 13.78], [-11.325, 1.11, 13.807], [-9.406, 3.669, 14.02], [-19.096, 0.045, 13.985], [-6.95, 4.496, 14.601], [-19.165, 2.784, 14.605], [-14.588, -0.111, 14.634], [-16.771, 4.074, 14.723], [-2.207, 1.614, 14.801], [-9.026, 0.663, 14.817], [-4.339, 0.389, 14.938], [-6.869, 1.757, 15.45], [-12.217, 4.041, 15.388], [-2.217, 4.34, 15.58], [-16.665, 1.273, 15.608], [-5.456, 4.41, 16.944], [-0.612, 1.468, 16.952], [-15.095, 4.037, 16.91], [-10.277, 1.664, 16.904], [-8.593, 4.434, 17.023], [-3.827, 1.743, 17.038], [-18.312, 4.174, 16.946], [-13.471, 1.375, 16.803], [-7.148, 1.653, 18.514], [-2.264, 4.335, 18.513], [-16.642, 1.456, 18.462], [-11.794, 4.268, 18.365], [-9.454, 2.948, 19.216], [-4.702, 0.288, 19.193], [-19.088, 2.9, 19.139], [-14.235, 0.098, 19.08], [-7.102, 4.324, 19.254], [-2.227, 1.641, 19.16], [-16.644, 4.203, 19.115], [-11.845, 1.528, 19.129], [-9.462, 0.186, 20.031], [-4.724, 3.014, 19.85], [-19.06, 0.202, 19.796], [-14.21, 2.829, 19.764], [-7.918, 2.937, 21.629], [-2.993, 0.31, 21.316], [-17.484, 2.883, 21.298], [-12.704, 0.111, 21.305], [-11.052, 2.871, 21.415], [-6.266, 0.269, 21.42], [-1.389, 3.056, 21.374], [-15.912, 0.202, 21.316]]}, "structure_relaxed_in_r2scan": {"lattice_angstrom": [[0.0, 5.44, 0.0], [-19.232, 0.0, 0.0], [1.506, 1.729, 38.336]], "species": ["Zr", "Zr", "Zr", "Zr", "Ni", "Ni", "Ni", "Ni", "Ni", "Ni", "Ni", "Ni", "Zr", "Zr", "Zr", "Zr", "Si", "Si", "Si", "Si", "Si", "Zr", "Zr", "Zr", "Zr", "Zr", "Si", "Si", "Si", "Si", "Zr", "Si", "Si", "Zr", "Zr", "Zr", "Si", "Si", "Si", "Si", "Si", "Si", "Si", "Zr", "Si", "Si", "Si", "Si", "Si", "Si", "Si", "Si", "Si", "Si", "Si", "Si", "Si", "Si", "Si", "Si", "Si", "Si", "Si", "Si", "Si", "Si", "Si", "Si", "Si", "Si", "Si", "Si", "Si", "Si", "Si", "Si", "Si", "Si", "Si", "Si", "Si", "Si", "Si", "Si", "Si", "Si", "Si", "Si", "Si", "Si", "Si", "Si", "Si", "Si", "Si", "Si", "Si", "Si", "Si", "Si", "Si", "Si", "Si", "Si", "Si", "Si", "Si", "Si", "Si", "Si", "Si", "Si", "Si", "Si", "Si", "Si", "Si", "Si", "Si", "Si", "Si", "Si", "Si", "Si", "Si", "Si", "Si", "Si", "Si", "Si", "Si", "Si", "Si", "Si", "Si", "Si", "Si", "Si", "Si", "Si", "Si", "Si", "Si", "Si", "Zr", "Zr", "Zr", "Zr", "Zr", "Si", "Si", "Si", "Si", "Si", "Si", "Zr", "Zr", "Zr", "Si", "Ni", "Si", "Si", "Si", "Zr", "Zr", "Zr", "Zr", "Zr", "Ni", "Ni", "Ni", "Ni", "Ni", "Ni", "Ni", "Zr", "Zr", "Zr", "Zr", "Zr", "Zr", "Zr", "Zr", "Zr", "Zr", "Zr", "Zr", "Zr", "Zr", "Zr", "Zr", "Ni", "Ni", "Ni", "Ni", "Ni", "Ni", "Ni", "Ni", "Zr", "Zr", "Zr", "Zr", "Zr", "Zr", "Zr", "Zr", "Zr", "Zr", "Zr", "Zr"], "cartesian_positions_angstrom": [[-1.248, 3.998, -15.808], [-5.597, 1.438, -15.775], [-15.756, 1.037, -15.71], [-10.766, 3.781, -15.343], [-17.952, 2.537, -15.013], [-13.465, 5.102, -14.945], [-15.762, 3.788, -14.918], [-5.627, 4.143, -14.83], [-3.46, 5.356, -14.871], [-1.222, 1.173, -14.782], [-7.959, 3.009, -14.506], [-11.278, 0.822, -14.568], [-13.556, 2.415, -14.276], [-7.7, 5.664, -14.259], [-18.184, 5.302, -14.067], [-3.286, 2.628, -13.574], [-0.381, 2.87, -13.593], [-9.662, 1.937, -13.53], [-6.071, 2.453, -13.372], [-1.917, 5.016, -13.209], [-12.304, 4.704, -13.03], [-14.948, 5.206, -12.661], [-17.036, 2.53, -12.406], [-4.856, 5.506, -12.547], [-9.804, 4.585, -12.216], [-11.728, 1.785, -11.812], [-14.447, 2.48, -11.693], [-7.191, 4.444, -11.901], [-17.281, 5.223, -11.544], [-0.031, 3.977, -11.363], [-0.574, 1.313, -11.492], [-5.221, 3.119, -11.204], [-3.356, 1.499, -10.916], [-8.013, 1.86, -11.342], [-12.855, 4.291, -10.247], [-2.597, 4.169, -10.424], [-13.394, 1.461, -9.647], [-10.247, 3.246, -9.994], [-15.438, 0.153, -9.825], [-17.333, 1.61, -9.71], [-8.188, 5.047, -9.756], [-5.751, 1.259, -9.788], [-2.015, 1.131, -9.091], [-10.564, 0.68, -9.129], [-3.879, 4.152, -7.896], [0.09, 0.008, -9.315], [-9.617, 2.804, -7.602], [-15.374, 4.179, -7.836], [-13.484, 2.75, -7.678], [-17.262, 2.763, -7.671], [-11.57, 4.096, -7.605], [0.022, 4.02, -7.518], [-5.674, 2.586, -7.778], [-7.605, 3.98, -7.739], [-1.993, 2.804, -7.507], [-13.499, 1.384, -5.759], [-9.596, 1.298, -5.775], [-5.76, 1.347, -5.779], [-1.966, 1.328, -5.704], [-17.276, 1.374, -5.774], [-11.582, 0.048, -5.733], [-7.653, -0.045, -5.816], [-3.872, -0.059, -5.84], [0.006, 0.054, -5.713], [-15.383, -0.016, -5.808], [-11.539, 4.08, -3.846], [-7.693, 4.08, -3.846], [-3.846, 4.08, -3.846], [0.0, 4.08, -3.846], [-15.386, 4.08, -3.846], [-9.616, 2.72, -3.846], [-5.77, 2.72, -3.846], [-1.923, 2.72, -3.846], [-17.309, 2.72, -3.846], [-13.462, 2.72, -3.846], [-9.616, 1.36, -1.923], [-5.77, 1.36, -1.923], [-1.923, 1.36, -1.923], [-17.309, 1.36, -1.923], [-13.462, 1.36, -1.923], [-7.693, 0.0, -1.923], [-3.846, 0.0, -1.923], [-19.232, 0.0, -1.923], [-15.386, 0.0, -1.923], [-11.539, 0.0, -1.923], [-7.693, 4.08, 0.0], [-3.846, 4.08, 0.0], [0.0, 4.08, 0.0], [-15.386, 4.08, 0.0], [-11.539, 4.08, 0.0], [-5.77, 2.72, 0.0], [-1.923, 2.72, 0.0], [-17.309, 2.72, 0.0], [-13.462, 2.72, 0.0], [-9.616, 2.72, 0.0], [-5.77, 1.36, 1.923], [-1.923, 1.36, 1.923], [-17.309, 1.36, 1.923], [-13.462, 1.36, 1.923], [-9.616, 1.36, 1.923], [-3.846, 0.0, 1.923], [-19.232, 0.0, 1.923], [-15.386, 0.0, 1.923], [-11.539, 0.0, 1.923], [-7.693, 0.0, 1.923], [-3.846, 4.08, 3.846], [0.0, 4.08, 3.846], [-15.386, 4.08, 3.846], [-11.539, 4.08, 3.846], [-7.693, 4.08, 3.846], [-1.923, 2.72, 3.846], [-17.309, 2.72, 3.846], [-13.462, 2.72, 3.846], [-9.616, 2.72, 3.846], [-5.77, 2.72, 3.846], [-1.985, 1.391, 5.823], [-17.264, 1.297, 5.686], [-13.392, 1.351, 5.738], [-9.679, 1.316, 5.738], [-5.762, 1.366, 5.791], [-0.029, 0.072, 5.707], [-15.299, -0.005, 5.77], [-11.546, -0.09, 5.869], [-7.707, 0.067, 5.7], [-3.866, -0.045, 5.852], [-19.208, 4.068, 7.517], [-9.698, 2.733, 7.588], [-13.299, 2.681, 7.664], [-5.935, 2.717, 7.723], [-7.825, 4.061, 7.484], [-15.296, 4.072, 7.685], [-3.975, 4.094, 7.892], [-1.929, 2.74, 7.788], [-11.489, 4.196, 8.009], [-9.163, 1.769, 9.643], [-17.25, 2.835, 7.403], [0.318, 5.404, 9.378], [-13.133, 1.08, 9.419], [-15.399, 0.23, 9.515], [-8.233, -0.441, 9.594], [-17.191, 7.038, 9.318], [-1.702, 1.073, 9.598], [-6.695, 1.475, 9.614], [-3.906, 0.433, 9.661], [-13.831, 3.806, 10.224], [-2.774, 3.349, 10.494], [-5.853, 4.599, 10.986], [-10.864, -0.156, 10.675], [-18.994, 2.076, 11.323], [-16.066, 2.5, 11.233], [-8.319, 4.515, 11.977], [-4.975, 2.009, 11.34], [-10.189, 2.689, 11.634], [-0.415, 4.742, 11.49], [-12.58, 1.865, 11.57], [-16.289, 5.178, 12.255], [-7.64, 1.791, 12.248], [-2.754, 0.529, 12.392], [-13.513, -0.241, 12.581], [-11.862, 3.688, 12.753], [-5.44, 0.554, 13.227], [-1.697, 3.275, 13.114], [-17.215, 2.349, 13.281], [-14.433, 2.449, 13.536], [-4.464, 3.265, 13.714], [-11.253, 1.052, 13.769], [-9.459, 3.526, 14.245], [-19.005, 0.118, 14.002], [-7.032, 4.504, 14.01], [-19.04, 2.826, 14.564], [-14.518, -0.082, 14.589], [-16.704, 4.054, 14.68], [-2.041, 1.681, 14.776], [-8.951, 0.626, 14.757], [-4.146, 0.425, 14.92], [-6.759, 1.745, 15.382], [-12.313, 4.094, 15.32], [-2.093, 4.348, 15.591], [-16.613, 1.264, 15.634], [-5.315, 4.421, 16.864], [-0.501, 1.458, 16.934], [-15.083, 4.051, 16.834], [-10.165, 1.598, 16.852], [-8.419, 4.432, 17.014], [-3.714, 1.765, 16.99], [-18.238, 4.176, 16.909], [-13.407, 1.411, 16.773], [-6.935, 1.669, 18.413], [-2.108, 4.367, 18.404], [-16.549, 1.449, 18.384], [-11.67, 4.261, 18.291], [-9.292, 2.922, 19.112], [-4.574, 0.322, 19.124], [-18.962, 2.878, 19.086], [-14.08, 0.067, 18.978], [-6.954, 4.333, 19.178], [-2.113, 1.664, 19.11], [-16.532, 4.211, 19.054], [-11.739, 1.55, 19.018], [-9.326, 0.202, 19.904], [-4.56, 3.069, 19.768], [-18.965, 0.185, 19.763], [-14.123, 2.822, 19.667], [-7.764, 2.981, 21.459], [-2.862, 0.349, 21.228], [-17.329, 2.894, 21.217], [-12.542, 0.114, 21.183], [-10.898, 2.895, 21.278], [-6.126, 0.304, 21.358], [-1.243, 3.078, 21.271], [-15.741, 0.204, 21.206]]}}], "notes_on_the_results": {"notes": ["in all of its cells the two crystals have mixed, so the interface isn't abrupt: the barrier there is that of the mixed layer found, and not of the contact's own crystal and face, and the interface energy includes the heat of that reaction, as far as this thin cell and short search let it go", "the search could add or remove atoms at the chemical potentials given, as if from a reservoir, and the interface energy includes what that gained; had the two crystals been their only source, with pure elements left over, the same cells would give −1.03 J/m², or less if those elements reacted in turn"]}, "run_times": ["structure search with the learned potential PET-MAD, 6 runs (174 to 211 atoms): 568 to 1,207 s each on 16 vCPUs (AMD EPYC, Intel Xeon).", "r²SCAN relaxation in our DFT code, 2 runs (211 atoms): 1,298 to 2,200 s each on 16 vCPUs (AMD EPYC).", "r²SCAN single point in our DFT code (211 atoms): 1,002 s on 60 vCPUs (AMD EPYC).", "r²SCAN single point in our DFT code (211 atoms): 165 s on 60 vCPUs (AMD EPYC)."]}